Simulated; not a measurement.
{"film": "amorphous In–Ga–Zn oxide (In:Ga:Zn = 1:1:4)", "defect": "an oxygen vacancy", "method": "Plane-wave PAW DFT in VASP 6.6.1, with the potentials In_d, Ga_d_GW, Zn, O and H, at 450 eV, in a periodic amorphous cell of about 72 metal atoms, made self-consistent at the one k-point (¼, ¼, ¼). Each run begins with a rough one in PBEsol, which in a charged cell gives a BRMIX warning, as it starts from neutral atoms. Every run is a single point at a structure that r²SCAN relaxed in our DFT code, in a cell that a learned potential had quenched. A defect's structure is a minimum from a search about one site. It needn't be the lowest there, nor its charge the stable one. The cell has one defect for about 100 O, and a uniform background cancels any charge. Its O are matched to the perfect film's by the least movement, which also names any vacant site, and a distance from the defect is from the nearest of that site and its H. r²SCAN and LAK are meta-GGAs, and HSE06 is a screened hybrid. A shift is a core electron's binding energy, as XPS sees it, less its element's mean in the perfect cell. An initial-state shift has no hole, and is that of the depth of r²SCAN's 1s level, for the metals too. A shift with the hole comes from the cost in total energy of taking an electron from one atom's O 1s, In 3d, Ga 2p or Zn 2p shell and out of the cell, while the valence electrons relax, without spin, and the atoms and the other core electrons are held. That cost less the 1s level's depth is set against its mean over eight O, or two atoms of that metal, drawn at random from the perfect cell, and the difference is added to the initial-state shift. A defect's cell is aligned with the perfect one on the levels of the half of the atoms that lie furthest from the defect. The atoms described are any hydroxyl's O, the nearest metal to any H on metal and, where electrons are trapped, the nearby metal or pair of metals whose spheres gain most s electrons in r²SCAN. Beside an H, those must also match the metals that hold the electrons in our DFT code. If that leaves no O or no metal, the most changed one is added, which is that within 4 Å whose 1s level the defect moves most, up or down. In, Ga and Zn count as bonded to O within 2.65, 2.35 and 2.5 Å, and to H within 2.45, 2.2 and 2.25, and H to O within 1.3.", "film's_making": "The film is modelled by 6 cubic, periodic and stoichiometric cells of 156 atoms, with no surface and no hydrogen of their own. A learned potential cooled each from a melt, at 10 K/ps from 1,900 to 700 K, at no pressure. 2 more of this film's cells were dropped for beginning to crystallise. r²SCAN relaxed the cells to zero pressure, though a cube keeps a shear stress of about 1 GPa, and aged them: it put a vacancy (neutral, and +2) or a proton at each O, or a hydride beside each metal atom, relaxed, undid that and relaxed again, and kept any form that was over 0.04 eV lower with no O–O or metal–metal bond. A wider search can still find lower ones. A sputtered or ALD film isn't made so, and its structure may differ.", "known_errors": "An initial-state shift can have the wrong sign beside a defect: in our first 450 or so defects, r²SCAN's hole added 0.4 to 1.0 eV at a hydroxyl, and took 0.3 to 1.0 eV from a metal with trapped electrons, 0.2 ± 0.1 from a hydride's metal and 0.1 ± 0.2 from an O beside a vacancy. Beside a charged defect that was alone, with no free carriers, the shifts would be roughly 0.2 eV higher for each positive charge and lower for each negative one, which can be 100% of them, and that isn't added. The few drawn atoms leave the zero of the shifts with a hole unsure by about 0.04 eV, or 8% of a shift of 0.5 eV. In five defects' cells, a cutoff of 600 eV or four k-points moved r²SCAN's shifts by at most 0.01 eV, or 2% of their mean size. Between gases, such shifts were within about 5% of those of PySCF with all electrons, though each metal had only two or three gases. No larger cell was tried, and no second code has repeated a film.", "lab_check": "Against hydroxyls' measured O 1s shifts in eight crystalline hydroxides and oxyhydroxides, r²SCAN's were 14% (0.16 eV) off on average, mostly too small, which passes our bar of 25%. LAK's and HSE06's were 12% off. In amorphous InGaZnO₄, ZnGa₂O₄ and ZnAl₂O₄, seven separations of O 1s from a metal's line, less the same in that metal's own oxide, were 92% (0.23 eV) off in r²SCAN, which misses that bar, though the sources themselves scatter by 0.1 to 0.3 eV. The shifts of metal–metal bonds in GaSe and InSe had the right sign and were 33% too small, but are too few for a test. No shift at a vacancy or a hydride was checked.", "series": "XPS shifts: oxygen vacancies in amorphous In–Ga–Zn oxide (In:Ga:Zn = 1:1:4)", "cell": {"name": "cell 2, site 110, from a later search", "atoms_with_no_defect": "In12 Ga12 Zn48 O84", "side_Å": 12.43, "film's_density_g/cm³": 5.7}, "charge": "0", "metals_about_the_vacant_site_in_the_perfect_film": "Zn4", "atoms_within_4_Å_of_the_defect_or_described_below,_by_their_numbers_in_this_cell,_xyz_in_Å": "the vacant site: 0.00 0.00 0.00; Zn 66: -0.18 -0.34 1.52; Zn 34: 1.85 0.42 0.08; Zn 68: -1.66 0.88 -0.24; O 115: 0.55 -2.24 1.15; O 87: -1.17 2.00 -1.84; Zn 27: 0.19 -2.95 -0.63; O 72: 2.04 2.10 -0.95; O 117: -1.79 -1.31 2.15; O 102: -3.31 -0.25 -0.26; O 90: 3.22 -0.57 -1.04; O 142: 0.33 0.25 3.41; O 76: 2.83 0.93 1.72; In 9: 0.77 2.15 -2.73; O 101: -1.34 -2.92 -1.88; O 103: -2.79 2.49 0.31; Zn 60: -1.13 -3.18 1.68; O 119: 0.68 3.20 2.03; Ga 14: -3.46 -1.00 1.39; Zn 56: 1.65 1.75 3.05; Zn 40: 1.88 3.49 0.43", "about_this_form": ["In r²SCAN this form's highest filled level lies 0.3 to 0.7 eV under the conduction edge. ", "The perfect film here is a lower form of the cell, to which the search for this defect led, though the drawn atoms are the first form's."], "atoms": [{"line": "O 1s of atom 90", "is": "the most changed O within 4 Å", "neighbours_(and_how_many_O_each_metal_has)": "Zn at 1.92 Å (4 O), Zn at 1.97 Å (4 O), Zn at 2.03 Å (3 O), Zn at 2.04 Å (4 O)", "from_the_defect_Å": 3.44, "in_the_perfect_film": "Zn at 1.95 Å (4 O), Zn at 1.98 Å (4 O), Zn at 1.98 Å (4 O), Zn at 1.99 Å (4 O)", "moved_from_there_Å": 0.22, "initial-state_shift_in_r²SCAN_eV": 0.29, "of_which_the_change_from_the_perfect_film_eV": 0.34, "shift_with_the_hole_eV": {"r²SCAN": 0.18, "LAK": 0.16, "HSE06": 0.17}}, {"line": "Zn 2p of atom 66", "is": "a metal with a share of the trapped electrons", "neighbours": "O at 1.98, 2.04 and 2.07 Å; nearest metal Zn at 2.60 Å", "from_the_defect_Å": 1.57, "in_the_perfect_film": "O at 1.92, 1.95, 1.97 and 2.07 Å; nearest metal Zn at 2.87 Å", "moved_from_there_Å": 0.45, "s_electrons_gained_in_r²SCAN": 0.07, "initial-state_shift_in_r²SCAN_eV": 0.7, "of_which_the_change_from_the_perfect_film_eV": 0.58, "shift_with_the_hole_eV": {"r²SCAN": -0.1, "LAK": -0.14, "HSE06": -0.18}}, {"line": "Zn 2p of atom 68", "is": "a metal with a share of the trapped electrons", "neighbours": "O at 2.00, 2.01 and 2.03 Å; nearest metal Zn at 2.61 Å", "from_the_defect_Å": 1.9, "in_the_perfect_film": "O at 1.95, 2.00, 2.01 and 2.02 Å; nearest metal Zn at 2.96 Å", "moved_from_there_Å": 0.24, "s_electrons_gained_in_r²SCAN": 0.05, "initial-state_shift_in_r²SCAN_eV": 0.63, "of_which_the_change_from_the_perfect_film_eV": 0.37, "shift_with_the_hole_eV": {"r²SCAN": 0.0, "LAK": -0.02, "HSE06": -0.03}}], "other_atoms_within_4_Å": {"columns": "the atom (and its neighbours), its distance from the defect in Å, its initial-state shift in r²SCAN, and the change in that from the perfect film, in eV", "rows": ["Zn 34 (3 O, was 4 O) 1.90 0.55 0.47", "O 115 (Zn4) 2.58 0.06 0.07", "O 87 (InZn3) 2.96 0.32 0.03", "Zn 27 (4 O) 3.02 -0.09 -0.03", "O 72 (InZn3) 3.07 0.19 0.07", "O 117 (GaZn3) 3.09 -0.05 0.02", "O 102 (GaZn2) 3.33 -0.04 -0.01", "O 142 (InZn3) 3.44 -0.12 -0.26", "O 76 (Zn4) 3.44 -0.03 -0.17", "In 9 (5 O) 3.56 -0.06 -0.12", "O 101 (GaZn2, was GaZn3) 3.72 -0.43 -0.25", "O 103 (In2Zn2) 3.75 -0.27 -0.20", "Zn 60 (4 O) 3.76 0.17 0.33", "O 119 (InZn3) 3.85 0.04 -0.14", "Ga 14 (4 O) 3.86 -0.29 0.06", "Zn 56 (4 O) 3.88 0.06 -0.15", "Zn 40 (4 O) 3.98 0.12 0.07"]}, "initial-state_shifts_in_r²SCAN_of_the_cell's_83_O": {"mean_change_from_the_perfect_film_of_the_11_within_4_Å_eV": -0.04, "greatest_eV": {"here": 1.15, "at_the_same_sites_in_the_perfect_film": 1.23}, "number_over_+0.8_eV": {"here": 2, "at_the_same_sites_in_the_perfect_film": 2}}, "mean_seconds_for_one_hole_on_16_vCPUs,_with_the_last_two_starting_from_r²SCAN's_orbitals": {"the start in PBEsol": 199, "r²SCAN": 296, "LAK": 313, "HSE06": 2443}, "run_times": ["r²SCAN ground state, with core levels and field gradients, in VASP, 2 runs (155 to 156 atoms): 481 to 546 s each on 16 vCPUs (AMD EPYC).", "single points with a core hole in r²SCAN, then LAK, then HSE06, in VASP, 3 runs (155 atoms): 2,801 to 3,851 s each on 16 vCPUs (AMD EPYC, Intel Xeon).", "LAK ground state, with core levels and field gradients, in VASP (155 atoms): 814 s on 16 vCPUs (AMD EPYC).", "HSE06 ground state, with core levels and field gradients, in VASP (155 atoms): 2,418 s on 16 vCPUs (Intel Xeon)."]}